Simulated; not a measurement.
{"formula": "DyNi4As2", "space_group": "P4_2/mnm", "property": "Bader charges", "method": {"name": "r²SCAN, with Bader's analysis of the density", "program": "our DFT code", "known_error": "In our tests on ten compounds of lanthanides with 4f in the core, our DFT code's charge on the lanthanide was 0.03 to 0.08 e higher than VASP's, and no other element's differed by more."}, "notes": ["A Bader charge is not an oxidation state: in a salt it's usually smaller, and in an alloy it also counts how the atoms share the space.", "Our own script averages the atoms' charges, and gives any maximum of the density on a bond between two like atoms of a non-metal or metalloid to those atoms.", "Electrons between the atoms, as in an electride, count as an atom's unless the density has a maximum there.", "The remaining notes are on the crystal's structure and ground state.", "Dy is calculated as trivalent, with its 4f electrons held in the core, so their moment and levels are left out. Its PAW file is pslibrary's, regenerated with an added f projector that was set by agreement with VASP."], "values": {"mean_charges_e": {"Dy": 1.62, "Ni": -0.05, "As": -0.71}, "mean_basin_volumes_Å3": {"Dy": 15.0, "Ni": 11.8, "As": 17.1}}, "structure": {"cell": {"a": 7.201, "c": 3.73}, "sites": [["Dy", "2a", 0, 0, 0], ["Ni", "8i", 0.1538, 0.5876, 0], ["As", "4f", 0.2816, 0.2816, 0]], "relaxed_in": "r²SCAN", "starting_structure": "a calculated one from the Materials Project"}, "ground_state": {"method": "r²SCAN", "program": "our DFT code", "energy_above_hull_meV_per_atom": 5, "magnetic_order_without_4f_moments": "none"}, "run_times": {"this_property": ["Our DFT code, r²SCAN single point with Bader charges (14 atoms, 448 k-points): 56 s on 4 vCPUs (AMD EPYC)."]}}